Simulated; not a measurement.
{"material": "amorphous Si₀.₈La₀.₂O₁.₃₈N₀.₃₅ on GaN", "family": "amorphous insulators on GaN and silicon carbide", "design": {"channel": "GaN", "host": "Si", "guest": "La", "share": 0.2, "nitrogen": 0.2}, "what": "one cell of amorphous Si₀.₈La₀.₂O₁.₃₈N₀.₃₅", "formula": "La8N14O55Si32", "method": "Quenched from the melt with the learned potential PET-MAD, which also gave the vibrations, and relaxed with its cell in r²SCAN (our DFT code). The gap with vibrations is from one snapshot, so its difference from the gap at rest is noisy. A gap is at Γ. It passes over one filled level for every 20 anions, and up to as many empty ones that are spread over fewer than ten atoms. The optical permittivity is from r²SCAN in VASP.", "check_against_measurements": {"summary": "Barriers for holes were compared with 18 photoemission values from three groups, mostly of simple oxides on GaN. A change of insulator within one group's values was 0.63 eV off, against 1.03 eV for predicting no change, but among the metal oxides alone it was hardly better than predicting no change. Barriers for electrons failed the same check (1.6 eV off, no better than no change), and oxynitrides, the interface's own dipole and the other properties are unchecked.", "properties": {"barrier for holes": {"bar": "missed, with an error in a change of 0.63 eV, where 0.5 was allowed and predicting no change gives 1.03", "least_change_taken_as_resolved": "0.65 eV"}}, "failed": {"barrier for electrons": "an error in a change of 1.63 eV, against a bar of 0.50 and 1.60 for predicting no change"}}, "known_limit": "Against 12 measured cases on GaN and SiC, ten of this method's conduction edges were within about 0.8 eV, as often high as low. MgO's was about 3 eV too low, and that of an oxide of Al and Ti 1.5 eV too high. So a change in the barrier for electrons between insulators was no better than predicting none.", "caveats": ["By our own rule, a cell is partly crystallised if its cations' strongest Bragg peak is over half a perfect crystal's. Glassy ones have 0.15 to 0.4 of it, and some lie between.", "The hybrid's gaps of these glasses can miss those of real films by about 2 eV either way. Silica's is 9.9 eV against a measured 8.9 (Afanas'ev and Stesmans, 2000), and MgO's barriers on GaN are 2.3 eV for holes and 0.1 for electrons, against a measured 1.2 and 2.8 (Supardan and colleagues, 2019)."], "quench_ps": 13.8, "partly_crystallised": false, "density_g_cm3": 3.346, "optical_permittivity_zz": 2.892, "gap_ev": {"r2scan": 4.347, "hse06": 5.174, "dielectric_dependent_pbe0": 6.77, "dielectric_dependent_pbe0_with_vibrations": 6.472}, "cations": {"La": {"anions_around": 6.75, "median_bond_angstrom": 2.545}, "Si": {"anions_around": 4.031, "median_bond_angstrom": 1.649}}, "largest_force_left_ev_angstrom": 0.02, "structure_from_learned_potential": {"lattice_angstrom": [[11.514, 0.0, 0.0], [0.0, 11.514, 0.0], [0.0, 0.0, 11.514]], "sites_fractional": [["Si", 0.3291, 0.6905, 0.2922], ["La", 0.9774, 0.1814, 0.453], ["Si", 0.9155, 0.4428, 0.3793], ["O", 0.691, 0.624, 0.7995], ["Si", 0.8682, 0.8812, 0.6364], ["O", 0.4901, 0.2858, 0.5404], ["Si", 0.4811, 0.0397, 0.3719], ["O", 0.264, 0.5255, 0.9678], ["O", 0.4202, 0.0616, 0.9028], ["N", 0.8909, 0.4098, 0.5247], ["O", 0.1837, 0.2333, 0.8004], ["Si", 0.7351, 0.0391, 0.4619], ["O", 0.6614, 0.357, 0.1444], ["N", 0.5157, 0.2394, 0.7645], ["O", 0.3798, 0.4013, 0.1361], ["O", 0.9657, 0.3215, 0.3302], ["Si", 0.1293, 0.252, 0.1462], ["O", 0.3641, 0.6819, 0.6913], ["La", 0.2146, 0.9735, 0.2977], ["Si", 0.6866, 0.6886, 0.6682], ["La", 0.6972, 0.3345, 0.5825], ["Si", 0.7039, 0.9191, 0.8143], ["N", 0.7564, 0.8788, 0.9487], ["O", 0.2211, 0.2349, 0.0271], ["O", 0.8687, 0.0628, 0.1288], ["N", 0.4365, 0.7331, 0.1929], ["O", 0.105, 0.979, 0.4713], ["Si", 0.473, 0.3054, 0.3963], ["Si", 0.5405, 0.1301, 0.8671], ["O", 0.5596, 0.4553, 0.7095], ["N", 0.4611, 0.1812, 0.3286], ["Si", 0.8733, 0.5113, 0.6274], ["N", 0.0949, 0.1106, 0.1774], ["O", 0.5819, 0.5469, 0.2419], ["Si", 0.5412, 0.6398, 0.1426], ["O", 0.9808, 0.5911, 0.6789], ["Si", 0.9968, 0.0627, 0.0711], ["O", 0.9904, 0.5585, 0.3598], ["Si", 0.3179, 0.9608, 0.9337], ["O", 0.369, 0.9868, 0.4465], ["Si", 0.6861, 0.3005, 0.0175], ["Si", 0.1212, 0.9321, 0.6012], ["O", 0.81, 0.7556, 0.6396], ["O", 0.2054, 0.3231, 0.2421], ["O", 0.576, 0.6891, 0.5791], ["N", 0.5913, 0.1963, 0.9885], ["Si", 0.3838, 0.4789, 0.0157], ["Si", 0.3043, 0.4266, 0.2583], ["O", 0.2173, 0.7765, 0.2781], ["O", 0.3358, 0.3827, 0.6789], ["O", 0.9586, 0.8888, 0.2602], ["O", 0.6549, 0.4057, 0.9038], ["Si", 0.5309, 0.3779, 0.8202], ["O", 0.5475, 0.8869, 0.0465], ["O", 0.822, 0.2906, 0.9912], ["O", 0.8037, 0.0533, 0.3371], ["O", 0.2414, 0.8592, 0.6308], ["O", 0.7714, 0.1633, 0.5236], ["O", 0.9987, 0.9326, 0.0054], ["N", 0.5961, 0.0015, 0.46], ["O", 0.4285, 0.3914, 0.9129], ["O", 0.8198, 0.4373, 0.7461], ["Si", 0.9008, 0.8406, 0.9635], ["O", 0.4883, 0.5707, 0.0318], ["O", 0.1215, 0.048, 0.6826], ["Si", 0.1833, 0.1735, 0.6681], ["Si", 0.4386, 0.8773, 0.141], ["Si", 0.2704, 0.7698, 0.7401], ["N", 0.0113, 0.8422, 0.6506], ["O", 0.6316, 0.8252, 0.7362], ["O", 0.8877, 0.7403, 0.0686], ["O", 0.657, 0.7023, 0.0945], ["O", 0.0117, 0.383, 0.8787], ["O", 0.2662, 0.5646, 0.251], ["La", 0.0347, 0.6903, 0.2274], ["Si", 0.934, 0.6319, 0.982], ["Si", 0.1548, 0.1624, 0.92], ["Si", 0.6651, 0.4353, 0.2636], ["O", 0.6089, 0.3634, 0.3755], ["N", 0.3788, 0.4127, 0.3806], ["O", 0.1531, 0.6946, 0.7693], ["O", 0.1155, 0.2526, 0.5795], ["N", 0.4595, 0.9801, 0.2401], ["N", 0.9473, 0.7332, 0.8676], ["O", 0.8308, 0.9501, 0.5222], ["O", 0.3783, 0.693, 0.4236], ["O", 0.8263, 0.9534, 0.75], ["Si", 0.7499, 0.5082, 0.8479], ["La", 0.4271, 0.1545, 0.1243], ["La", 0.47, 0.8623, 0.5718], ["Si", 0.4088, 0.2646, 0.657], ["N", 0.3198, 0.9327, 0.0742], ["O", 0.3222, 0.8522, 0.8418], ["O", 0.7487, 0.5688, 0.5933], ["O", 0.0227, 0.3333, 0.1017], ["N", 0.0111, 0.1586, 0.9545], ["O", 0.7346, 0.8918, 0.1885], ["Si", 0.015, 0.7197, 0.7371], ["La", 0.4296, 0.5446, 0.5551], ["O", 0.3231, 0.1544, 0.6423], ["O", 0.6257, 0.0357, 0.8097], ["La", 0.1761, 0.4589, 0.8103], ["Si", 0.9623, 0.2995, 0.9776], ["Si", 0.8462, 0.9668, 0.2324], ["Si", 0.6782, 0.8403, 0.0708], ["O", 0.0432, 0.586, 0.0491], ["O", 0.7923, 0.4692, 0.3054], ["O", 0.8312, 0.5379, 0.9571], ["O", 0.2006, 0.0327, 0.9037]]}, "structure_after_r2scan": {"lattice_angstrom": [[11.683, -0.187, -0.226], [-0.187, 11.488, 0.039], [-0.226, 0.039, 11.419]], "sites_fractional": [["Si", 0.3316, 0.6928, 0.2897], ["La", 0.9787, 0.1879, 0.4532], ["Si", 0.9109, 0.4482, 0.3846], ["O", 0.6996, 0.624, 0.8013], ["Si", 0.8667, 0.8846, 0.6371], ["O", 0.488, 0.2855, 0.5411], ["Si", 0.4876, 0.042, 0.3739], ["O", 0.2604, 0.4988, 0.9392], ["O", 0.4204, 0.0617, 0.8975], ["N", 0.8867, 0.4117, 0.5292], ["O", 0.1848, 0.2322, 0.8049], ["Si", 0.7388, 0.0429, 0.461], ["O", 0.6676, 0.3526, 0.1461], ["N", 0.5185, 0.2367, 0.7643], ["O", 0.3726, 0.4014, 0.133], ["O", 0.9577, 0.3291, 0.3319], ["Si", 0.1342, 0.25, 0.1477], ["O", 0.3551, 0.6861, 0.6851], ["La", 0.2242, 0.9785, 0.2983], ["Si", 0.6863, 0.6863, 0.6676], ["La", 0.6952, 0.3278, 0.5872], ["Si", 0.7031, 0.9179, 0.812], ["N", 0.755, 0.8761, 0.9481], ["O", 0.2245, 0.2258, 0.0342], ["O", 0.868, 0.0631, 0.1273], ["N", 0.4391, 0.7344, 0.1939], ["O", 0.1083, 0.9795, 0.4661], ["Si", 0.4738, 0.307, 0.395], ["Si", 0.5438, 0.125, 0.8662], ["O", 0.5597, 0.4549, 0.714], ["N", 0.458, 0.1816, 0.3276], ["Si", 0.8667, 0.5136, 0.6285], ["N", 0.0936, 0.1105, 0.1837], ["O", 0.5789, 0.5411, 0.2322], ["Si", 0.5337, 0.639, 0.1376], ["O", 0.9746, 0.5958, 0.682], ["Si", 0.9949, 0.0622, 0.0753], ["O", 0.9906, 0.5637, 0.3719], ["Si", 0.318, 0.9619, 0.9322], ["O", 0.3767, 0.9868, 0.4463], ["Si", 0.695, 0.2958, 0.0204], ["Si", 0.1169, 0.9351, 0.5992], ["O", 0.8036, 0.7599, 0.6334], ["O", 0.206, 0.3244, 0.2478], ["O", 0.5726, 0.6824, 0.5798], ["N", 0.6011, 0.1883, 0.9887], ["Si", 0.3773, 0.4699, 0.0059], ["Si", 0.3063, 0.4289, 0.2564], ["O", 0.2233, 0.7796, 0.2757], ["O", 0.3384, 0.3791, 0.6796], ["O", 0.9509, 0.8911, 0.2652], ["O", 0.6616, 0.4032, 0.9075], ["Si", 0.5352, 0.3744, 0.8245], ["O", 0.5466, 0.8886, 0.044], ["O", 0.828, 0.2877, 0.9946], ["O", 0.7997, 0.056, 0.3335], ["O", 0.235, 0.8653, 0.6322], ["O", 0.7789, 0.1685, 0.5208], ["O", 0.9955, 0.9319, 0.0122], ["N", 0.6007, 0.0056, 0.466], ["O", 0.4419, 0.3795, 0.9226], ["O", 0.817, 0.4368, 0.7472], ["Si", 0.8969, 0.8388, 0.9664], ["O", 0.4687, 0.577, 0.0254], ["O", 0.1129, 0.0547, 0.6756], ["Si", 0.1834, 0.1779, 0.6705], ["Si", 0.4435, 0.8793, 0.1413], ["Si", 0.267, 0.7715, 0.7383], ["N", 0.0075, 0.8461, 0.6525], ["O", 0.6319, 0.8204, 0.7334], ["O", 0.8848, 0.7369, 0.0711], ["O", 0.6488, 0.7004, 0.0882], ["O", 0.0091, 0.3781, 0.8711], ["O", 0.2696, 0.5656, 0.249], ["La", 0.0301, 0.6993, 0.2394], ["Si", 0.9391, 0.6334, 0.9881], ["Si", 0.1547, 0.1575, 0.9231], ["Si", 0.6644, 0.4359, 0.263], ["O", 0.6098, 0.363, 0.3759], ["N", 0.3849, 0.4152, 0.3794], ["O", 0.1503, 0.697, 0.7695], ["O", 0.1189, 0.267, 0.5866], ["N", 0.4702, 0.9814, 0.2416], ["N", 0.9488, 0.7357, 0.8717], ["O", 0.837, 0.9583, 0.5219], ["O", 0.38, 0.6955, 0.4245], ["O", 0.8236, 0.9551, 0.7499], ["Si", 0.7544, 0.5066, 0.85], ["La", 0.4362, 0.1532, 0.1197], ["La", 0.4705, 0.8544, 0.5686], ["Si", 0.4094, 0.2631, 0.6576], ["N", 0.3263, 0.9386, 0.075], ["O", 0.3225, 0.8511, 0.8437], ["O", 0.7441, 0.5685, 0.5925], ["O", 0.0328, 0.3325, 0.0979], ["N", 0.0129, 0.1553, 0.9547], ["O", 0.7318, 0.8896, 0.1873], ["Si", 0.0138, 0.7242, 0.7417], ["La", 0.4257, 0.5409, 0.5585], ["O", 0.318, 0.1544, 0.6429], ["O", 0.6216, 0.0298, 0.8065], ["La", 0.159, 0.4507, 0.7787], ["Si", 0.9659, 0.2963, 0.9749], ["Si", 0.8424, 0.9683, 0.2326], ["Si", 0.674, 0.8387, 0.0669], ["O", 0.0461, 0.5949, 0.0637], ["O", 0.7896, 0.4777, 0.3081], ["O", 0.8404, 0.5333, 0.9598], ["O", 0.2001, 0.0296, 0.9015]]}, "run_times": ["r²SCAN and HSE06 on the channel's crystal in our DFT code (4 atoms): 11 s on 16 vCPUs (Intel Xeon).", "melt, quench and vibrations of the glass with PET-MAD, 6 runs (109 atoms): 843 to 1,256 s each on 4 vCPUs (Intel Xeon).", "r²SCAN relaxation of the glass in our DFT code, 6 runs (109 atoms): 175 to 300 s each on 16 vCPUs (AMD EPYC, Intel Xeon).", "levels of the glass in our DFT code, once with HSE06 and twice with dielectric-dependent PBE0, 6 runs (109 atoms): 195 to 388 s each on 16 vCPUs (AMD EPYC, Intel Xeon).", "melt and quench of the insulator on the channel with PET-MAD, 10 runs (299 atoms): 938 to 2,266 s each on 16 vCPUs (AMD EPYC, Intel Xeon).", "r²SCAN relaxation of the stack in our DFT code, 10 runs (389 atoms): 418 to 1,107 s each on 16 vCPUs (AMD EPYC, Intel Xeon)."]}